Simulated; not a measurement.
{"title": "Ligand exchange on a hydrogen-ended face, on Ge(100)-(2×1), with one H on each dimer atom: ZrCp(NMe₂)₃ binds at Ge–H and loses NMe₂ as HNMe₂", "sort": "ligand exchange on a hydrogen-ended face", "process": "Steps of this sort occur in a precursor's half-cycle of atomic layer deposition. These molecules and this surface are one of many combinations that were calculated for comparison, and need not be a working process.", "equation": "Ge–H* + ZrCp(NMe₂)₃ → Ge–Zr(C₅H₅)(NMe₂)₂* + HNMe₂", "notation": "A star marks what is bound to the surface. Cp is cyclopentadienyl and NMe₂ is dimethylamido.", "surface": "Ge(100)-(2×1), with one H on each dimer atom", "molecules": ["ZrCp(NMe₂)₃, (cyclopentadienyl)tris(dimethylamido)zirconium", "HNMe₂, dimethylamine"], "series": [{"series": "on several surfaces: ZrCp(NMe₂)₃ binds at X–H and loses NMe₂ as HNMe₂", "what_changes": "the surface", "here": "Ge(100)-(2×1), with one H on each dimer atom"}, {"series": "on Ge(100)-(2×1), with one H on each dimer atom: a precursor of Zr binds at Ge–H and loses NMe₂ as HNMe₂", "what_changes": "the rest of the precursor", "here": "ZrCp(NMe₂)₃"}], "method": {"slab": "The slab was cut from the bulk crystal, with 7 atomic layers and an H-capped back. The lowest 2 layers and their H are held. The cell has r²SCAN+rVV10's own lattice constants. For this record DFT relaxed all but the 32 held atoms of the slab's 80 (Ge₅₆H₂₄), in a periodic cell of 11.31 by 11.31 Å at 90° (1.28 nm²) that is 30 Å high.", "dft": "Plane-wave PAW DFT in our DFT code, with a cutoff of 510 eV (around which the plane waves fade out), a 2×2 mesh of k-points shifted from Γ by 0.5 and 0.5 of a step, Gaussian smearing of 0.01 eV and a dipole correction. Each gas is one molecule in a box, at the same cutoff. Structures were converged on r²SCAN+rVV10's own forces, to 0.03 eV/Å unless a doubt says otherwise, by our optimiser, in which a learned potential only chooses the next point. Each energy is then a single point with a search for lower electronic states, magnetic ones included. The values in HSE06-D3(BJ), rev-vdW-DF2, RPBE and ωB97M-V are such single points on r²SCAN+rVV10's structures, and not those methods' own minima or saddles. RPBE has no dispersion term, so can put a state that dispersion binds, as it does a large adsorbed molecule, far too high.", "search": "Paths were searched with the potential PET-MAD (PET-MAD-S 1.6, learned from r²SCAN without spin), with D3(BJ) added. From 2 choices of reacting atoms it relaxed 224 poses with the bonds half made, tried to climb from 32 of them to saddles, and drove the bonds from 20 other starts, and found 6 paths, repeats included. A second learned potential made 157 further searches for saddles and relaxed 200 poses of the adsorbed gas. The path that is given began as the second potential's proposal. 6 of the lowest paths were then tried in DFT. The record gives one that runs downhill from the gas if there is one, and otherwise the lowest, preferring those without side reactions. Each saddle has a negative curvature in DFT, and was followed down on both sides. A lower path, or another reaction altogether, may exist. Any barrier between the gas and the path's start wasn't searched for in DFT.", "zero_point_terms": "They are harmonic, from the vibrations of 16 atoms at and around the reacting bonds, with all the others held. Each is for r²SCAN+rVV10's own states, and needn't suit a method whose value is between others. None is given for a value whose free molecule isn't wholly among those atoms.", "warnings": "The optimiser's points go through the program's interface for dynamics, which can warn of a trajectory's energy whenever the search jumps to an unrelated structure. A real change of electronic state at a given structure shows against its single point, and is then listed as a doubt."}, "known_errors": ["This sort of step hasn't been checked against measurements. Where 17 of our saddles' energies from the gas were set against experiments, mostly for small molecules on silicon and metals, r²SCAN+rVV10 was off by 0.38 eV on average (70% of their mean size), and too low in 16. On the same structures the error was 0.30 eV (55%) in rev-vdW-DF2, 0.28 eV (51%) in RPBE.", "In 97 random steps of this kind, searched with one potential, a second search with twice the tries found a path more than 0.1 eV lower, or one with no barrier, in 16, where barriers averaged 0.9 eV. Three slower ones hadn't ended, and neither search can find a mechanism that wasn't among its routes.", "On our structures, mostly of non-metals, VASP's single points repeated 133 of r²SCAN+rVV10's barriers to 0.008 eV on average (1% of their mean size), and 159 reaction energies to 0.012 eV (1%). A finer k-mesh moved such values by under 0.01 eV on average (under 1%), and by 0.17 eV at most.", "Energies are electronic ones, extrapolated to no smearing, with no zero-point, thermal or entropy terms and no spin–orbit coupling. They hold for this slab and coverage, and the slab's size wasn't varied for this case."], "doubts": ["Some of these results are doubtful; see the notes after them."], "reacting_bonds": {"site_and_mechanism": "at a GeH bonded to three Ge, with that group's own hydrogen", "bonds_to_form": ["H74–N102", "Zr81–Ge50"], "bonds_to_break": ["Ge50–H74"], "bonds_free_to_break_or_stay": ["Zr81–N102"]}, "outcome": "One saddle was found on the path. The path's largest rise is from the path's end to the products apart.", "values": [{"quantity": "barrier", "definition": "The energy of the saddle less that of the path's start.", "eV": {"r²SCAN+rVV10": 0.21, "HSE06-D3(BJ)": 0.26, "rev-vdW-DF2": 0.18, "RPBE": 0.32, "ωB97M-V": 0.44}, "agreement": "The slab's 4 methods with dispersion span 0.26 eV, or 124% of r²SCAN+rVV10's value.", "zero_point_term_to_add_eV": {"r²SCAN+rVV10": -0.04}}, {"quantity": "saddle's energy from the gas", "definition": "The energy of the saddle less that of the reactants apart. It's negative where the saddle lies below the gas's level.", "eV": null}, {"quantity": "reverse barrier", "definition": "The energy of the saddle less that of the path's end.", "eV": {"r²SCAN+rVV10": 0.72, "HSE06-D3(BJ)": 0.81, "rev-vdW-DF2": 0.65, "RPBE": 0.17, "ωB97M-V": 0.98}, "agreement": "The slab's 4 methods with dispersion span 0.33 eV, or 46% of r²SCAN+rVV10's value.", "zero_point_term_to_add_eV": {"r²SCAN+rVV10": -0.22}}, {"quantity": "largest rise", "definition": "Each method's own largest rise from one state to a later one, between the reactants and the products, among the states that it calculated. In r²SCAN+rVV10 it's from the path's end to the products apart.", "eV": {"r²SCAN+rVV10": 0.53, "HSE06-D3(BJ)": 0.44, "rev-vdW-DF2": 0.46, "RPBE": 0.95, "ωB97M-V": 0.61}, "agreement": "The slab's 4 methods with dispersion span 0.17 eV, or 32% of r²SCAN+rVV10's value.", "zero_point_term_to_add_eV": {"r²SCAN+rVV10": -0.08}}, {"quantity": "adsorption energy", "definition": "The energy of the path's start less that of the reactants apart. It's negative where the gas binds, before it reacts. Only places near the reacting sites were searched.", "eV": {"r²SCAN+rVV10": -0.67, "HSE06-D3(BJ)": -0.83, "rev-vdW-DF2": -0.58, "RPBE": 0.63, "ωB97M-V": -0.8}, "agreement": "The slab's 4 methods with dispersion agree on the sign, and span 0.25 eV, or 37% of r²SCAN+rVV10's value. RPBE, without dispersion, has the opposite sign to r²SCAN+rVV10."}, {"quantity": "reaction energy", "definition": "The energy of the products apart less that of the reactants apart. It's negative where the step releases energy. The surface after was relaxed from this path's end, and may not be in its lowest form.", "eV": {"r²SCAN+rVV10": -0.64, "HSE06-D3(BJ)": -0.94, "rev-vdW-DF2": -0.6, "RPBE": 0.28, "ωB97M-V": -0.74}, "agreement": "The slab's 4 methods with dispersion agree on the sign, and span 0.34 eV, or 53% of r²SCAN+rVV10's value. RPBE, without dispersion, has the opposite sign to r²SCAN+rVV10."}, {"quantity": "reaction energy before anything leaves", "definition": "The energy of the path's end less that of the reactants apart.", "eV": {"r²SCAN+rVV10": -1.17, "HSE06-D3(BJ)": -1.38, "rev-vdW-DF2": -1.05, "RPBE": 0.78, "ωB97M-V": -1.35}, "agreement": "The slab's 4 methods with dispersion agree on the sign, and span 0.33 eV, or 28% of r²SCAN+rVV10's value. RPBE, without dispersion, has the opposite sign to r²SCAN+rVV10."}, {"quantity": "desorption energy of what leaves", "definition": "The energy of the products apart less that of the path's end. It includes the surface's relaxation afterwards, and no barrier to it was searched for.", "eV": {"r²SCAN+rVV10": 0.53, "HSE06-D3(BJ)": 0.44, "rev-vdW-DF2": 0.46, "RPBE": -0.5, "ωB97M-V": 0.61}, "agreement": "The slab's 4 methods with dispersion agree on the sign, and span 0.17 eV, or 32% of r²SCAN+rVV10's value. RPBE, without dispersion, has the opposite sign to r²SCAN+rVV10.", "zero_point_term_to_add_eV": {"r²SCAN+rVV10": -0.08}}], "rate_constants": {"about": "log₁₀ of rates in s⁻¹ over one saddle at one site, by harmonic transition-state theory. Each takes its method's energies, and r²SCAN+rVV10's quantum vibrations of the atoms that the zero-point terms cover, with those under 50 cm⁻¹ raised to that. The spread is that of the methods with dispersion. It isn't the whole error, since tunnelling, other paths, anharmonic motion and the other atoms' entropy are left out. None is given where a barrier is too low for the theory, or from a molecule that the method binds by under 3kT. They haven't been checked against measurements, and aren't rates of growth or etching.", "tables": [{"of": "From the path's start over the saddle. The molecule can desorb instead, so this doesn't rank gases by how readily they react. Another stretch of the step rises by more than this barrier, so the whole step can be slower.", "rates": [{"celsius": 100, "log10_per_second": {"r²SCAN+rVV10": 10.2, "HSE06-D3(BJ)": 9.6, "rev-vdW-DF2": 10.7, "RPBE": null, "ωB97M-V": 7.1}, "spread_in_decades": 3.6}, {"celsius": 200, "log10_per_second": {"r²SCAN+rVV10": 10.7, "HSE06-D3(BJ)": 10.2, "rev-vdW-DF2": 11.1, "RPBE": null, "ωB97M-V": 8.3}, "spread_in_decades": 2.8}, {"celsius": 300, "log10_per_second": {"r²SCAN+rVV10": 11.1, "HSE06-D3(BJ)": 10.7, "rev-vdW-DF2": 11.4, "RPBE": null, "ωB97M-V": 9.1}, "spread_in_decades": 2.3}, {"celsius": 400, "log10_per_second": {"r²SCAN+rVV10": 11.3, "HSE06-D3(BJ)": 11.0, "rev-vdW-DF2": 11.6, "RPBE": null, "ωB97M-V": 9.7}, "spread_in_decades": 1.9}]}, {"of": "Backwards from the path's end over the saddle. The molecule can desorb instead, so this doesn't rank gases by how readily they react.", "rates": [{"celsius": 100, "log10_per_second": {"r²SCAN+rVV10": 5.9, "HSE06-D3(BJ)": 4.7, "rev-vdW-DF2": 6.9, "RPBE": null, "ωB97M-V": 2.4}, "spread_in_decades": 4.5}, {"celsius": 200, "log10_per_second": {"r²SCAN+rVV10": 7.4, "HSE06-D3(BJ)": 6.4, "rev-vdW-DF2": 8.1, "RPBE": null, "ωB97M-V": 4.6}, "spread_in_decades": 3.5}, {"celsius": 300, "log10_per_second": {"r²SCAN+rVV10": 8.4, "HSE06-D3(BJ)": 7.6, "rev-vdW-DF2": 9.0, "RPBE": null, "ωB97M-V": 6.1}, "spread_in_decades": 2.9}, {"celsius": 400, "log10_per_second": {"r²SCAN+rVV10": 9.1, "HSE06-D3(BJ)": 8.4, "rev-vdW-DF2": 9.6, "RPBE": null, "ωB97M-V": 7.1}, "spread_in_decades": 2.5}]}]}, "notes": ["A separate search over sites and conformers found no product of this equation alone that lies more than 0.05 eV below this path's."], "states": {"about": "All of these are r²SCAN+rVV10's, unless a key names another method. An atom's number is its place in the cell, and a bonded neighbour is any atom within about 1.3 times the sum of the covalent radii, which at a saddle can be a mere contact. Energies count from the surface before the step, with any arriving gas far away. An imaginary wavenumber is from DFT's curvature along a direction that the optimiser's model gave, so its size is a lower limit. Stiff vibrations are the harmonic ones above 1300 cm⁻¹, of the atoms around the reacting bonds alone. Bader's charges are left out where their basins were doubtful, and on a slab with covalent bonds between like atoms, where their signs can mislead. Löwdin's are on another scale, and are too positive by the electrons that their orbitals miss, as their mean shows. A slab's gap and edges are those of the whole thin slab at its k-points, surface states and underside included, so they aren't the material's own. Those points omit Γ, so they can overstate even the slab's gap, and serve only to compare states. Where a molecule has no bound empty level, its LUMO is a state of its box. The dipole is the whole cell's, and is positive where its positive end is on top.", "in_order": [{"state": "the surface before the step", "is": "a minimum", "lengths_Å": {"Ge50–H74": 1.54}, "stiff_vibrations_per_cm": [2048, 2056], "bonded_neighbours_Å": {"Ge50": "H74 1.54, Ge42 2.45, Ge47 2.45, Ge53 2.50", "H74": "Ge50 1.54"}, "loewdin_charges_e": {"Ge50": 0.1, "H74": -0.02, "mean of all atoms": 0.03}, "gap_eV": {"r²SCAN+rVV10": 1.39, "HSE06-D3(BJ)": 1.79}, "band_edges_from_the_vacuum_eV": {"r²SCAN+rVV10": {"highest_filled": -4.93, "lowest_empty": -3.54}, "HSE06-D3(BJ)": {"highest_filled": -5.11, "lowest_empty": -3.32}}, "dipole_e_Å": -0.01}, {"state": "the arriving gas", "is": "a molecule of ZrC₁₁H₂₃N₃", "lengths_Å": {"Zr81–N102": 2.07}, "bonded_neighbours_Å": {"Zr81": "N111 2.06, N93 2.06, N102 2.07, C85 2.54, C86 2.56, C84 2.57, C83 2.59, C82 2.59", "N102": "C101 1.44, C103 1.45, Zr81 2.07"}, "loewdin_charges_e": {"Zr81": 1.32, "N102": -0.43, "mean of all atoms": 0.04}, "homo_lumo_gap_eV": {"r²SCAN+rVV10": 3.54, "HSE06-D3(BJ)": 4.41}}, {"state": "the path's start", "is": "a minimum", "energy_eV": -0.67, "lengths_Å": {"H74–N102": 2.4, "Zr81–Ge50": 4.76, "Ge50–H74": 1.54, "Zr81–N102": 2.09}, "bonded_neighbours_Å": {"Ge50": "H74 1.54, Ge42 2.45, Ge47 2.45, Ge53 2.49", "H74": "Ge50 1.54", "Zr81": "N93 2.06, N111 2.06, N102 2.09, C84 2.55, C85 2.55, C83 2.56, C86 2.59, C82 2.59, C92 2.89", "N102": "C103 1.45, C101 1.45, Zr81 2.09"}, "loewdin_charges_e": {"Ge50": 0.07, "H74": -0.02, "Zr81": 1.32, "N102": -0.43, "mean of all atoms": 0.03}, "gap_eV": {"r²SCAN+rVV10": 1.3, "HSE06-D3(BJ)": 1.78}, "dipole_e_Å": 0.19}, {"state": "the saddle", "is": "a saddle", "energy_eV": -0.45, "lengths_Å": {"H74–N102": 1.49, "Zr81–Ge50": 4.5, "Ge50–H74": 1.73, "Zr81–N102": 2.17}, "angles_deg": {"Ge50–H74–N102": 163, "Zr81–N102–H74": 104, "H74–Ge50–Zr81": 19, "N102–Zr81–Ge50": 41}, "imaginary_wavenumber_per_cm": 722, "bonded_neighbours_Å": {"Ge50": "H74 1.73, Ge42 2.47, Ge47 2.48, Ge53 2.51", "H74": "Ge50 1.73", "Zr81": "N111 2.03, N93 2.04, N102 2.17, C84 2.51, C85 2.53, C83 2.54, C86 2.59, C82 2.60, C92 2.84", "N102": "C103 1.46, C101 1.47, Zr81 2.17"}, "loewdin_charges_e": {"Ge50": -0.1, "H74": 0.09, "Zr81": 1.33, "N102": -0.4, "mean of all atoms": 0.03}, "gap_eV": {"r²SCAN+rVV10": 1.37, "HSE06-D3(BJ)": 1.76}, "dipole_e_Å": 0.82}, {"state": "the path's end", "is": "a minimum", "energy_eV": -1.17, "lengths_Å": {"H74–N102": 1.02, "Zr81–Ge50": 3.16, "Ge50–H74": 2.77, "Zr81–N102": 2.37}, "bonded_neighbours_Å": {"Ge50": "Ge47 2.49, Ge42 2.53, Ge53 2.55, Zr81 3.16", "H74": "N102 1.02", "Zr81": "N111 2.05, N93 2.10, N102 2.37, C83 2.50, C84 2.51, C85 2.56, C82 2.56, C86 2.59, Ge50 3.16", "N102": "H74 1.02, C103 1.47, C101 1.48, Zr81 2.37"}, "loewdin_charges_e": {"Ge50": -0.27, "H74": 0.31, "Zr81": 1.29, "N102": -0.32, "mean of all atoms": 0.03}, "gap_eV": {"r²SCAN+rVV10": 1.34, "HSE06-D3(BJ)": 1.73}, "dipole_e_Å": 0.81}, {"state": "the surface after the step", "is": "a minimum", "lengths_Å": {"Zr81–Ge50": 2.86}, "stiff_vibrations_per_cm": [2018], "bonded_neighbours_Å": {"Ge50": "Ge47 2.49, Ge42 2.49, Ge53 2.52, Zr81 2.86", "Zr81": "N111 2.01, N93 2.04, C82 2.49, C83 2.51, C86 2.52, C85 2.56, C84 2.57, C110 2.70, Ge50 2.86"}, "loewdin_charges_e": {"Ge50": -0.26, "Zr81": 1.19, "mean of all atoms": 0.03}, "gap_eV": {"r²SCAN+rVV10": 1.34, "HSE06-D3(BJ)": 1.73}, "band_edges_from_the_vacuum_eV": {"r²SCAN+rVV10": {"highest_filled": -4.07, "lowest_empty": -2.73}, "HSE06-D3(BJ)": {"highest_filled": -4.25, "lowest_empty": -2.52}}, "dipole_e_Å": 0.6}, {"state": "the leaving gas", "is": "a molecule of C₂H₇N", "lengths_Å": {"H74–N102": 1.01}, "bonded_neighbours_Å": {"H74": "N102 1.01", "N102": "H74 1.01, C101 1.45, C103 1.45"}, "loewdin_charges_e": {"H74": 0.31, "N102": -0.41, "mean of all atoms": 0.04}, "homo_lumo_gap_eV": {"r²SCAN+rVV10": 5.15, "HSE06-D3(BJ)": 5.61}}]}, "structures": {"about": "Positions in Å of the reacting groups and the atoms that hold them, with the vacuum along +z. The slab is periodic in its plane, so two bonded atoms may be printed a cell apart. The minima and saddles are r²SCAN+rVV10's.", "the path's start": "Ge42 7.16 6.99 14.00; Ge47 9.98 9.81 14.02; Ge50 9.02 7.94 15.27; Ge53 10.79 6.18 15.26; H74 8.67 8.28 16.74; Zr81 8.67 9.45 19.77; C82 10.65 8.23 20.90; C83 10.96 9.61 20.90; C84 11.15 10.02 19.56; C85 10.94 8.90 18.73; C86 10.64 7.79 19.56; H87 10.45 7.62 21.77; H88 11.04 10.24 21.77; H89 11.39 11.02 19.23; H90 11.00 8.88 17.65; H91 10.44 6.79 19.21; C92 6.41 9.76 21.55; N93 7.86 9.63 21.65; C94 8.27 9.54 23.03; H95 5.89 8.89 21.98; H96 6.05 10.65 22.08; H97 6.09 9.85 20.51; H98 7.79 8.69 23.54; H99 7.98 10.45 23.59; H100 9.35 9.43 23.11; C101 6.29 8.52 17.96; N102 7.41 8.11 18.77; C103 7.50 6.67 18.83; H104 6.35 8.12 16.93; H105 5.34 8.15 18.37; H106 6.23 9.61 17.89; H107 6.53 6.22 19.08; H108 7.82 6.22 17.87; H109 8.21 6.35 19.60; C110 8.65 11.45 17.55; N111 8.18 11.25 18.91; C112 7.64 12.47 19.47; H113 9.43 12.22 17.48; H114 7.83 11.74 16.88; H115 9.07 10.52 17.15; H116 8.39 13.28 19.47; H117 6.78 12.83 18.88; H118 7.32 12.31 20.49", "the saddle": "Ge42 7.20 7.02 14.01; Ge47 9.95 9.77 14.06; Ge50 8.97 7.97 15.45; Ge53 10.76 6.21 15.27; H74 8.48 8.22 17.09; Zr81 8.85 9.52 19.67; C82 10.83 8.29 20.82; C83 11.09 9.69 20.85; C84 11.28 10.13 19.52; C85 11.12 9.02 18.67; C86 10.85 7.88 19.47; H87 10.64 7.66 21.67; H88 11.14 10.30 21.74; H89 11.50 11.14 19.21; H90 11.19 9.02 17.59; H91 10.70 6.88 19.10; C92 6.56 9.67 21.34; N93 8.00 9.49 21.52; C94 8.33 9.29 22.91; H95 5.99 8.78 21.65; H96 6.19 10.53 21.91; H97 6.32 9.86 20.29; H98 7.83 8.39 23.32; H99 8.00 10.14 23.52; H100 9.40 9.18 23.04; C101 6.44 8.60 17.83; N102 7.73 8.18 18.38; C103 7.72 6.74 18.63; H104 6.23 8.08 16.88; H105 5.62 8.39 18.51; H106 6.45 9.68 17.62; H107 6.78 6.43 19.11; H108 7.80 6.17 17.69; H109 8.54 6.44 19.27; C110 8.70 11.48 17.55; N111 8.29 11.33 18.92; C112 7.74 12.54 19.47; H113 9.46 12.27 17.43; H114 7.85 11.73 16.89; H115 9.14 10.55 17.15; H116 8.46 13.37 19.44; H117 6.85 12.87 18.91; H118 7.44 12.39 20.51", "the path's end": "Ge42 7.25 7.07 14.09; Ge47 9.96 9.73 14.05; Ge50 9.02 8.04 15.62; Ge53 10.75 6.20 15.25; H74 7.24 6.77 17.33; Zr81 8.68 8.86 18.65; C82 9.69 7.16 20.27; C83 10.23 8.44 20.56; C84 11.05 8.82 19.47; C85 11.00 7.79 18.51; C86 10.16 6.76 19.00; H87 9.04 6.59 20.91; H88 10.06 9.01 21.46; H89 11.60 9.74 19.37; H90 11.51 7.79 17.56; H91 9.92 5.85 18.49; C92 6.52 10.66 19.95; N93 7.39 9.52 20.17; C94 7.19 9.06 21.53; H95 5.46 10.40 20.09; H96 6.73 11.47 20.67; H97 6.63 11.07 18.94; H98 6.14 8.79 21.72; H99 7.44 9.85 22.26; H100 7.80 8.18 21.75; C101 5.83 8.21 17.56; N102 6.92 7.37 18.10; C103 6.42 6.49 19.17; H104 5.04 7.58 17.14; H105 5.42 8.82 18.36; H106 6.22 8.85 16.77; H107 6.14 7.11 20.02; H108 5.54 5.93 18.83; H109 7.20 5.79 19.46; C110 8.46 11.41 16.79; N111 8.94 10.79 17.99; C112 9.50 11.79 18.88; H113 9.26 11.93 16.24; H114 7.69 12.16 17.02; H115 8.01 10.67 16.12; H116 10.39 12.26 18.44; H117 8.77 12.59 19.07; H118 9.78 11.36 19.84"}, "notes_on_the_results": {"doubts": ["Another proposed path, which might be lower, came to nothing in DFT. The path has a hump, at which no saddle was found."]}, "run_times": ["search for the step's paths with the learned potential PET-MAD and D3(BJ) (118 atoms): 3,555 s on 16 vCPUs (AMD EPYC).", "first guesses at the step's saddles with the learned potential PET-MAD and D3(BJ) (118 atoms): 400 s on 16 vCPUs (AMD EPYC).", "searches for saddles and their ends with a learned potential, and not DFT, 3 runs (118 atoms): 12 to 161 s each on one shared H100.", "turning groups about their bonds, with no energies: 4 s on 4 vCPUs (AMD EPYC).", "relaxations with a learned potential, and not DFT, 2 runs (108 to 118 atoms): 16 to 54 s each on one shared H100.", "checks of the proposed structures with the learned potential PET-MAD and D3(BJ), 2 runs (118 atoms): 79 to 230 s each on 8 vCPUs (Intel Xeon).", "r²SCAN+rVV10 relaxation in our DFT code, with the learned potential PET-MAD choosing the steps, 10 runs (80 to 118 atoms): 62 to 515 s each on 16 vCPUs (AMD EPYC, Intel Xeon).", "r²SCAN+rVV10 single point in our DFT code, with a search for lower electronic states, 13 runs (80 to 118 atoms): 179 to 598 s each on 16 vCPUs (AMD EPYC, Intel Xeon, Intel Xeon 6975P-C).", "r²SCAN+rVV10 relaxation of a molecule in our DFT code, with the learned potential PET-MAD choosing the steps (38 atoms): 77 s on 16 vCPUs (AMD EPYC).", "r²SCAN+rVV10 single point of a molecule in our DFT code, with a search for lower electronic states (38 atoms): 36 s on 16 vCPUs (AMD EPYC).", "r²SCAN+rVV10 search for saddles and their ends in our DFT code, with the learned potential PET-MAD choosing the steps (118 atoms): 5,923 s on 16 vCPUs (AMD EPYC).", "search for the lowest product with the learned potential PET-MAD and D3(BJ) (118 atoms): 686 s on 16 vCPUs (AMD EPYC).", "r²SCAN+rVV10 relaxation of a molecule in our DFT code, with the learned potential PET-MAD choosing the steps, 2 runs (10 atoms): 29 to 65 s each on 8 vCPUs (AMD EPYC, Intel Xeon).", "r²SCAN+rVV10 single point of a molecule in our DFT code, with a search for lower electronic states, 2 runs (10 atoms): 28 to 81 s each on 8 vCPUs (AMD EPYC, Intel Xeon).", "rev-vdW-DF2 single point of a molecule in our DFT code, with a search for lower electronic states (38 atoms): 20 s on 16 vCPUs (AMD EPYC).", "RPBE single point of a molecule in our DFT code, with a search for lower electronic states (38 atoms): 19 s on 16 vCPUs (AMD EPYC).", "HSE06-D3(BJ) single point of a molecule in our DFT code, with a search for lower electronic states (38 atoms): 11 s on one H200.", "ωB97M-V single point of a molecule in our DFT code, with a search for lower electronic states (38 atoms): 24 s on one H200.", "rev-vdW-DF2 single point of a molecule in our DFT code, with a search for lower electronic states (10 atoms): 13 s on 8 vCPUs (AMD EPYC).", "RPBE single point of a molecule in our DFT code, with a search for lower electronic states (10 atoms): 8 s on 8 vCPUs (AMD EPYC).", "HSE06-D3(BJ) single point of a molecule in our DFT code, with a search for lower electronic states (10 atoms): 16 s on 8 vCPUs (AMD EPYC).", "ωB97M-V single point of a molecule in our DFT code, with a search for lower electronic states (10 atoms): 61 s on 8 vCPUs (AMD EPYC).", "rev-vdW-DF2 single point in our DFT code, with a search for lower electronic states (80 atoms): 116 s on 16 vCPUs (Intel Xeon).", "RPBE single point in our DFT code, with a search for lower electronic states (80 atoms): 105 s on 16 vCPUs (AMD EPYC).", "HSE06-D3(BJ) single point in our DFT code, with a search for lower electronic states (80 atoms): 20 s on one H200.", "ωB97M-V single point in our DFT code, with a search for lower electronic states (80 atoms): 57 s on one H100.", "rev-vdW-DF2 single points on 4 structures in our DFT code, with a search for lower electronic states (118 atoms): 485 s on 16 vCPUs (Intel Xeon).", "RPBE single points on 4 structures in our DFT code, with a search for lower electronic states (118 atoms): 581 s on 16 vCPUs (AMD EPYC).", "HSE06-D3(BJ) single points on 4 structures in our DFT code, with a search for lower electronic states (118 atoms): 98 s on one H100.", "ωB97M-V single points on 4 structures in our DFT code, with a search for lower electronic states (118 atoms): 275 s on one H100.", "r²SCAN+rVV10 force constants by finite differences in our DFT code, 6 runs (38 to 118 atoms): 297 to 5,317 s each on 16 vCPUs (AMD EPYC, Intel Xeon).", "r²SCAN+rVV10 force constants by finite differences in our DFT code (10 atoms): 211 s on 8 vCPUs (AMD EPYC)."]}